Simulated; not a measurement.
{"formula": "CaAg3Al2", "space_group": "P6/mmm", "property": "plasma frequency and Fermi velocity", "method": {"name": "r²SCAN", "program": "The DFT code and BoltzTraP2 26.3.1", "known_error": "In our tests on 28 metals, its plasma frequencies missed the measured ones by 13% in the median and were mostly too high, most of all in the magnets Fe and FeSn, at 1.7 and 2.6 times the measured."}, "notes": ["BoltzTraP2 interpolated the bands from 896 irreducible k-points. The sums over the Fermi surface are at 300 K, without spin–orbit coupling. The plasma frequency is Drude's, unscreened. All electrons are taken to have one mean free path λ, which isn't calculated. Correlations that make electrons heavier are left out."], "values": {"plasma_frequency_eV": 5.59, "rms_fermi_velocity_1e5_m_per_s": 8.35, "resistivity_times_mean_free_path_1e-16_ohm_m2": 14.1, "lowest_plasma_frequency_eV": 4.96, "highest_plasma_frequency_eV": 6.68, "resistivity_times_mean_free_path_along_best_axis_1e-16_ohm_m2": 11.3, "resistivity_times_mean_free_path_along_worst_axis_1e-16_ohm_m2": 16.0}, "structure": {"cell": {"a": 5.66, "c": 4.259}, "sites": [["Ca", "1a", 0, 0, 0], ["Ag", "3g", 0.5, 0, 0.5], ["Al", "2c", "1/3", "2/3", 0]], "relaxed_in": "r²SCAN", "starting_structure": "a calculated one from the Open Quantum Materials Database"}, "ground_state": {"method": "r²SCAN", "program": "dft", "energy_above_hull_meV_per_atom": 35, "magnetic_order": "none"}, "notes_on_the_results": {"notes": ["The plasma frequency is 4.96 eV in the ab plane and 6.68 along c, with a root mean square of 5.59. On their own k-mesh, these sums have 0.34 states per eV and atom at the Fermi level.", "The resistivity times λ is 16.0 × 10⁻¹⁶ Ω m² in the ab plane and 11.3 along c, with a harmonic mean of 14.1.", "The remaining notes are on the crystal's structure and ground state.", "The crystal lies 35 meV per atom above another structure of this formula, one built by analogy with a form of LaAg₃Al₂, in space group Cmmm."]}, "run_times": {"this_property": ["r²SCAN single point with band energies, 2 runs (6 atoms, 441 k-points): 9 s (bands at 60 k-points) and 9 s (bands at 171 k-points) on 4 vCPUs (Intel Xeon).", "r²SCAN single point with band energies, 5 runs (6 atoms, 441 k-points): from 6 s (bands at 320 k-points) to 9 s (bands at 896 k-points) on 16 vCPUs (AMD EPYC), summing to 33 s.", "BoltzTraP2, band interpolation and Boltzmann transport, 4 runs (6 atoms, 4 bands): from 13 s (60 irreducible k-points) to 14 s (896 irreducible k-points) on 4 vCPUs (Intel Xeon), summing to 54 s.", "Together these used 14 vCPU-minutes."]}}